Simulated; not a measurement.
{"formula": "Zr5CoZn4", "space_group": "P4/mmm", "property": "Bader charges", "method": {"name": "r²SCAN, with Bader's analysis of the density", "program": "our DFT code", "known_error": "In our tests on over 100 crystals, our DFT code's and VASP's mean charges of an element differed by 0.01 e in the median, and by about 0.3 e at most, in perchlorates, where our DFT code's match a calculation with all the electrons."}, "notes": ["Sites are numbered by element in the order of the structure's list, and are given only where an element's atoms differ by 0.05 e or more.", "A Bader charge is not an oxidation state: in a salt it's usually smaller, and in an alloy it also counts how the atoms share the space.", "Our own script averages the atoms' charges, and gives any maximum of the density on a bond between two like atoms of a non-metal or metalloid to those atoms.", "Electrons between the atoms, as in an electride, count as an atom's unless the density has a maximum there.", "The remaining notes are on the crystal's structure and ground state.", "r²SCAN puts the magnetic metals Cr, Fe and Co too low in energy beside many of their compounds, so one that has been made can seem unstable, most of all where that element is among its competing phases.", "r²SCAN can give a metal moments that are too large, or that the real one lacks, and can choose the wrong order."], "caution": "The crystal's structure or ground state is in some doubt; see the notes after the results.", "structure": {"cell": {"a": 3.289, "c": 16.639}, "sites": [["Zr", "1a", 0, 0, 0], ["Zr", "2g", 0, 0, 0.2027], ["Zr", "2g", 0, 0, 0.4056], ["Co", "1d", 0.5, 0.5, 0.5], ["Zn", "2h", 0.5, 0.5, 0.1012], ["Zn", "2h", 0.5, 0.5, 0.3044]], "relaxed_in": "r²SCAN", "starting_structure": "a calculated one from the Alexandria database"}, "values": {"mean_charges_e": {"Zr": 1.14, "Co": -1.29, "Zn": -1.1}, "charges_of_unlike_sites_e": {"Zr1": 1.1, "Zr2": 1.1, "Zr3": 1.19}, "mean_basin_volumes_Å3": {"Zr": 16.4, "Co": 19.1, "Zn": 19.7}}, "ground_state": {"method": "r²SCAN", "program": "our DFT code", "energy_above_hull_meV_per_atom": 10, "magnetic_order": "ferromagnetic", "kind_of_order_is_decided_in_this_method": false}, "notes_on_the_results": {"notes": ["The remaining notes are on the crystal's structure and ground state.", "The magnetic order is undecided, since the lowest states are too close to rank with confidence."]}, "run_times": {"this_property": ["Our DFT code, r²SCAN single point with Bader charges (10 atoms, 484 k-points, spin-polarised): 76 s on 4 vCPUs (AMD EPYC)."]}}